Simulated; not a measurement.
{"formula": "C12H14HgN6S2", "space_group": "P-1", "property": "Bader charges", "method": {"name": "r²SCAN+rVV10, with Bader's analysis of the density", "program": "our DFT code", "known_error": "In our tests on over 100 crystals, our DFT code's and VASP's mean charges of an element differed by 0.01 e in the median, and by about 0.3 e at most, in perchlorates, where our DFT code's match a calculation with all the electrons."}, "notes": ["Sites are numbered by element in the order of the structure's list, and are given only where an element's atoms differ by 0.05 e or more.", "A Bader charge is not an oxidation state: in a salt it's usually smaller, and in an alloy it also counts how the atoms share the space.", "Our own script averages the atoms' charges, and gives any maximum of the density on a bond between two like atoms of a non-metal or metalloid to those atoms.", "The values leave out spin–orbit coupling.", "The remaining notes are on the crystal's structure and ground state.", "In a crystal of molecules, the gap in r²SCAN+rVV10 was typically 35 to 45% narrower than by G₀W₀ in our tests."], "caution": "The crystal's structure or ground state is in some doubt; see the notes after the results.", "structure": {"cell": {"a": 7.399, "b": 10.268, "c": 11.636, "alpha": 65.09, "beta": 71.48, "gamma": 91.47}, "sites": [["Hg", "2i", 0.144, 0.243, 0.4067], ["C", "2i", 0.0994, 0.1572, 0.1852], ["C", "2i", 0.1637, 0.1741, 0.748], ["C", "2i", 0.2007, 0.3271, 0.6427], ["C", "2i", 0.2398, 0.5075, 0.4436], ["C", "2i", 0.2441, 0.4552, 0.6476], ["C", "2i", 0.2389, 0.5653, 0.0063], ["C", "2i", 0.2539, 0.5803, 0.3052], ["C", "2i", 0.2628, 0.4849, 0.7575], ["C", "2i", 0.2507, 0.6071, 0.1114], ["C", "2i", 0.2855, 0.7457, 0.1001], ["C", "2i", 0.3187, 0.8912, 0.984], ["C", "2i", 0.383, 0.9943, 0.3621], ["N", "2i", 0.2004, 0.1754, 0.0775], ["N", "2i", 0.1975, 0.362, 0.5151], ["N", "2i", 0.232, 0.5059, 0.2392], ["N", "2i", 0.2681, 0.5666, 0.5214], ["N", "2i", 0.2884, 0.7257, 0.2237], ["N", "2i", 0.3185, 0.8799, 0.3773], ["H", "2i", 0.0234, 0.1151, 0.7681], ["H", "2i", 0.1425, 0.4603, 0.0527], ["H", "2i", 0.1647, 0.5572, 0.7772], ["H", "2i", 0.1647, 0.17, 0.843], ["H", "2i", 0.2732, 0.9736, 0.0176], ["H", "2i", 0.2291, 0.3839, 0.8511], ["H", "2i", 0.2747, 0.1158, 0.7152], ["H", "2i", 0.1864, 0.6479, 0.9348], ["H", "2i", 0.2982, 0.6771, 0.4892], ["H", "2i", 0.3055, 0.8039, 0.2542], ["H", "2i", 0.2377, 0.8857, 0.9219], ["H", "2i", 0.3812, 0.5551, 0.9473], ["H", "2i", 0.4102, 0.5385, 0.7305], ["H", "2i", 0.4724, 0.9268, 0.9192], ["S", "2i", 0.0592, 0.8733, 0.6638], ["S", "2i", 0.4769, 0.1523, 0.3398]], "relaxed_in": "r²SCAN+rVV10", "starting_structure": "a measured one from the Crystallography Open Database"}, "values": {"mean_charges_e": {"Hg": 0.8, "C": 0.42, "N": -1.32, "H": 0.11, "S": 0.24}, "charges_of_unlike_sites_e": {"C1": 0.59, "C2": 0.0, "C3": 0.44, "C4": 1.09, "C5": 0.4, "C6": 0.01, "C7": 1.1, "C8": 0.0, "C9": 0.48, "C10": 0.42, "C11": -0.01, "C12": 0.54, "N1": -1.29, "N2": -1.26, "N3": -1.28, "N4": -1.35, "N5": -1.34, "N6": -1.42, "H1": 0.04, "H2": 0.04, "H3": 0.04, "H4": 0.06, "H5": 0.06, "H6": 0.08, "H7": 0.04, "H8": 0.03, "H9": 0.52, "H10": 0.52, "H11": 0.04, "H12": 0.04, "H13": 0.03, "H14": 0.06}, "mean_basin_volumes_Å3": {"Hg": 23.3, "C": 9.2, "N": 16.6, "H": 6.0, "S": 26.6}}, "ground_state": {"method": "r²SCAN+rVV10", "program": "our DFT code", "energy_above_hull_meV_per_atom": 177, "magnetic_order": "none"}, "notes_on_the_results": {"notes": ["The remaining notes are on the crystal's structure and ground state.", "The crystal's relaxation moved far from the starting structure.", "Its volume ends 7% smaller than in the measured structure from which it began. The calculation leaves out thermal and zero-point expansion."]}, "run_times": {"this_property": ["Our DFT code, r²SCAN+rVV10 single point with Bader charges (70 atoms, 72 k-points): 91 s on 16 vCPUs (Intel Xeon)."]}}